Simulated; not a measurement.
{"formula": "Bi2Si2O7", "space_group": "C2/m", "property": "point defect", "of": {"defect": "N on O's site", "site": ["O", "8j", 0.2503, 0.1455, 0.251]}, "method": {"name": "HSE06 supercell at one k-point, with the atoms held where r²SCAN left them after a search in PBEsol, and corrected for its size", "program": "VASP 6.6.1, with our DFT code for the band gap and the permittivities, and pydefect 0.10.1 for the correction", "known_error": "Only two deep acceptors' levels were checked, which were 0.06 and 0.13 eV deeper than measured; it binds localised holes less deeply than our study in r²SCAN, by up to 2 eV in the widest gaps."}, "notes": ["Only the nearest neighbours are listed, so longer bonds may be left out.", "In such a compound of Bi, HSE06's gap may be too wide as well as too narrow, and the levels' depths err with it.", "The remaining notes are on the crystal's structure and ground state.", "With spin–orbit coupling a gap in r²SCAN is usually too narrow, so it needn't be nearer the real one than the gap without."], "structure": {"cell": {"a": 7.093, "b": 9.271, "c": 4.714, "beta": 99.98}, "sites": [["Bi", "4g", 0, 0.306, 0], ["Si", "4i", 0.2185, 0, 0.4285], ["O", "2c", 0, 0, 0.5], ["O", "4i", 0.3692, 0, 0.7355], ["O", "8j", 0.2503, 0.1455, 0.251]], "relaxed_in": "r²SCAN", "starting_structure": "a calculated one, made by putting other elements into a structure from the Materials Project or the Crystallography Open Database and relaxing it with the learned potential PET-OMat"}, "values": {"host_band_gap_eV": 3.48, "stable_charges": [0, -1], "further_charges_may_be_stable": true, "transition_levels": [{"charges": "0/-1", "above_valence_band_eV": 0.81, "below_conduction_band_eV": 2.67}]}, "ground_state": {"method": "r²SCAN", "program": "our DFT code", "energy_above_hull_meV_per_atom": 53, "magnetic_order": "none"}, "notes_on_the_results": {"notes": ["Charges from +1 to −1 were calculated, in a supercell of 88 atoms whose images lie 10.8 Å apart. There, at one mean-value k-point, away from Γ, VASP relaxed eleven defect structures with PBEsol, and then, with r²SCAN, the best at each charge that the defect held. A relaxation stops, often at its first step in the second functional, once it is predicted to gain under 4 meV more in the first or 8 meV in the second, and that gain is counted. One that runs out of steps may have up to 50 meV left. The size correction (after Kumagai and Oba) uses a static permittivity of 11 to 26 by axis. Of three sites it is on the one that is lowest at a charge of −1, by 0.00 and 0.32 eV in PBEsol. Its other charges were started only there, and on another site its levels may differ.", "VASP then ran HSE06 on three of the defect's structures and on the perfect cell, with the atoms held. Those are the states that were stable in r²SCAN or might become so, and the hybrid hasn't tested any other charge. The valence-band top is the perfect cell's highest level, moved by r²SCAN's step from its k-point to the true top, and the gap of 3.5 eV is HSE06's by our DFT code. These values leave out spin–orbit coupling, which narrows the ground state's gap by 0.46 eV.", "As the Fermi level rises through the gap, the defect's charge goes from 0 to −1. (0/−1) lies 0.81 eV above the valence-band top and 2.67 eV below the conduction-band bottom. No positive state was found to be stable in the gap (but no starting structure put a second hole into the first one's distortion).", "Counting from the valence-band top, the study from r²SCAN's energies, in the same gap, has (0/−1) at 0.99 eV. That study's energy at a charge of 0 isn't plain r²SCAN's, whose self-interaction tends to spread a carrier. The trapped hole's energy is taken from its orbital, as calculated in the same structure without that carrier.", "At a charge of −1, it has 1 Si at 1.70 Å and 2 Bi at 2.17 to 2.21 Å, where O had 1 Si at 1.62 Å and 1 Bi at 2.34 Å, and lies 0.3 Å off the site, and 2 O atoms have moved 0.6 to 0.7 Å off their sites. At a charge of 0, with one unpaired electron and 77% of the atoms' spin on one N, it has 1 Si at 1.73 Å and 2 Bi at 2.34 to 2.37 Å, where O had 1 Si at 1.62 Å and 2 Bi at 2.34 to 2.46 Å, and lies 0.3 Å off the site.", "With self-interaction taken out, the study in r²SCAN traps a hole 0.99 eV from the valence-band top, at a charge of 0. Methods can differ by half an eV or more on such a carrier, even on one structure.", "The remaining notes are on the crystal's structure and ground state.", "Without spin–orbit coupling, a wide gap in r²SCAN of an oxide of Bi is typically within about 10% of the measured edge of absorption."]}, "run_times": {"this_property": ["Our DFT code, r²SCAN single point (11 atoms, 75 k-points): 6 s on 4 vCPUs (Intel Xeon 6975P-C).", "Our DFT code, HSE06 single point with band energies (11 atoms, 75 k-points, bands at 2 k-points): 27 s on 16 vCPUs (AMD EPYC).", "Our DFT code, r²SCAN single point with band energies (11 atoms, 128 k-points, bands at 4 k-points): 7 s on 4 vCPUs (Intel Xeon 6975P-C).", "Our DFT code, r²SCAN DFPT Γ-point phonons, permittivity and Born charges with their ground state (11 atoms, 96 k-points, further k-points of its own for the field's response): 25 s on 16 vCPUs (AMD EPYC).", "pydefect, finite-size charge corrections, 20 runs: 2 to 4 s each on 4 vCPUs, summing to 55 s.", "Its runs, timed or not, include those on the perfect crystal, and the semilocal search for the defect's structures."]}}